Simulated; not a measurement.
{"film": "amorphous In–Ga–Zn oxide (In:Ga:Zn = 1:4:1)", "defect": "one H in an oxygen vacancy", "series": "Single H atoms in oxygen vacancies in amorphous In–Ga–Zn oxide (In:Ga:Zn = 1:4:1), from site to site", "method": "Plane-wave PAW DFT in our DFT code, at the one k-point (¼, ¼, ¼) and at the film's own fixed lattice. r²SCAN found the structures, with the middle of a smooth cutoff at 330 eV in the searches and then at 540 eV. HSE06, DD-PBE0 and HISS are single points at those structures, at 510 eV. DD-PBE0 has 1/ε∞ = 0.294 of exact exchange, by the film's calculated ε∞, and HISS is a double range-separated hybrid. An even number of electrons was relaxed without spin, and then tested for a lower magnetic state in r²SCAN, but in the hybrids only at saddles with a narrow gap. \"HSE06, relaxed\" is no single point, but has each structure converged again in HSE06. At each charge DFT relaxed starting structures about the site, and for a full shell that stayed there a learned potential proposed more. The lowest form at the site was taken, which needn't be the lowest in the cell. Where hops were searched, it then settled, step by step, into any lower minimum that it reaches with its electrons kept, either over less than 0.2 eV or, if that minimum is no hop away, by a way no higher than its lowest hop. Values are for the settled form unless they say otherwise. Only forms with the H on metal were searched, and a hydroxyl beside trapped electrons may lie lower. Further electrons count as the defect's if a metal within 4.2 Å of the H has a good share of them, so their trap may be a new bond beside it. Some starts at −1 moved metals or an O by 1 to 3 Å to make room for one, and how fast such a form arises is unknown. The learned potential followed up only the first round of those starts, and only where that gave a new or lower form. A formation energy has the Fermi level at the conduction edge, counts O from ½O₂ and H from ½H₂ at rest, and has Kumagai and Oba's correction for a charge's images. A level (q/q′) is the Fermi level at which those charges tie. Levels are counted from the same method's conduction edge in the perfect cell, with its atoms at rest, so a negative one is in the gap and a positive one in the band. That edge is at Γ, from a 2×2×2 mesh. Electrons that spread over more than a quarter of the atoms are the band's, and give no value. Atoms' shares and charges, lengths and harmonic wavenumbers are r²SCAN's. A free energy adds the ideal gas and three modes for each atom that comes or goes, and no other change in the film's vibrations or edges. To see whether the glass itself had relaxed, each full shell's form was undone, with any missing O put back in the best of up to 25 holes. A form one hop away wasn't, and may include such a gain. It's the end of one of the lowest few hops, and others may end lower. In, Ga and Zn count as bonded to O within 2.65, 2.35 and 2.5 Å, and to H within 2.45, 2.2 and 2.25. A bond to O is broken or made if it passes that by 0.15 Å on both sides. Coordinates are in Å from the O, the vacant site, the H or the middle of two H.", "film's_making": "The film is modelled by 8 cubic, periodic and stoichiometric cells of 174 atoms, with no surface and no hydrogen of their own. A learned potential cooled each from a melt, at 10 K/ps from 1,900 to 700 K, at no pressure. r²SCAN relaxed the cells to zero pressure, though a cube keeps a shear stress of about 1 GPa, and aged them: it put a vacancy (neutral, and +2) or a proton at each O, or a hydride beside each metal atom, relaxed, undid that and relaxed again, and kept any form that was over 0.04 eV lower with no O–O or metal–metal bond. A wider search can still find lower ones. A sputtered or ALD film isn't made so, and its structure may differ.", "known_errors": "At 34 sites r²SCAN's search was repeated with twice the effort and another seed. Of their 60 forms, 49 kept their energy within 0.05 eV. Seven came out lower, by up to 0.4 eV (about 30% of r²SCAN's gap), and four higher, by up to 0.75. Forms in five compositions were relaxed again in cells eight times as large, in r²SCAN at the lower cutoff and with no new search. Some bare vacancies then gave their electrons to the band, and fell by 0.4 to 1.5 eV (30% of r²SCAN's gap or more), so the small cell can hold forms that a film wouldn't. They were all three neutral ones whose filled level lay within 0.3 eV of the conduction edge, three of 13 from there to 0.7, and seven of nine at +1 within 0.6, but none of 13 deeper forms. With electrons kept at the defect, 39 levels moved by 0.05 eV (root mean square; 4% of that gap), and 81 formation energies by 0.06, but 20 others, in which more than five atoms move over 0.5 Å, by 0.18 (15%). At the same structures, 16 r²SCAN levels differed in VASP by 0.04 eV, and 40 formation energies by 0.07 (root mean squares; 3 and 5% of the gap). From each method's conduction edge, 29 levels lay on average 0.57 eV higher in r²SCAN than in the RPA with G₀W₀'s edge, and 0.40 higher in HSE06 (19 and 14% of G₀W₀'s gap). DD-PBE0's and HISS's differed from the RPA's by 2 and 5% of it (root mean squares), though their gaps are 17% wider. Those tests were made before starts that rearrange the film were added at −1. With about twice the starts, that form's energy then stayed within 0.05 eV at 11 of 16 sites, fell at two, by up to 0.7 eV (about half of r²SCAN's gap), and rose at three, by up to 0.5. In cells eight times as large, 20 forms with two electrons trapped beside one H were relaxed again too. Five of the nine whose filled level lay over r²SCAN's conduction edge or within 0.3 eV of it gave them to the band, but none of 11 deeper ones. With their electrons kept, their levels moved by 0.05 eV (root mean square; 3% of r²SCAN's gap). ", "lab_check": "We found no measured thermodynamic level or formation energy of this defect in an amorphous film, so those and their trends with composition are unchecked. In crystalline ZnO, r²SCAN makes H on an O site a shallow donor, as is observed. Five of hydrogen's harmonic wavenumbers in crystalline ZnO and In₂O₃ were 5.3% from measured ones in r²SCAN (root mean square, with the stretches' anharmonicity taken out), which just misses our bar of 5%. This defect's two were 8% low and 5% high. HSE06's gap of amorphous InGaZnO₄ is 21% under measured ones, and DD-PBE0's and HISS's are 8 to 9% over.", "cell": {"atoms": "In12 Ga48 Zn12 O102", "side_Å": 12.82, "film's_density_g/cm³": 5.53}, "site": "cell 2, site 75 (InGa2), an O that was chosen at random, apart from its cell's others", "that_O_in_the_perfect_film": {"its_metals_(and_how_many_O_each_has)": "Ga at 1.83 Å (4 O), Ga at 1.84 Å (4 O), In at 2.15 Å (6 O)", "Bader_charge_e": -1.32, "electron's_potential_energy_over_the_mean_at_O_eV": 0.06, "atoms_within_3.5_Å_xyz": "O 0.00 0.00 0.00; Ga -1.51 -0.86 0.56; Ga 1.65 -0.77 -0.28; In 0.01 1.36 -1.66; O 1.90 0.24 -1.85; O -2.60 -0.64 -0.95; O 1.24 -2.54 -0.57; O -2.48 0.38 1.48; O 1.20 2.65 -0.55; O -1.09 -2.41 1.36; O 2.94 0.32 0.49; In -3.15 1.39 -0.22; Ga 2.86 1.83 -0.77; O -1.92 2.44 -1.59"}, "cell's_gap_eV": {"r²SCAN": 1.83, "HSE06": 2.99, "DD-PBE0": 4.13, "HISS": 3.94, "HSE06, relaxed": 3.02}, "calculated_static_permittivity_in_the_correction": 11.9, "charges": [{"charge": "+1", "starting_structures": "26", "hydrogen_is": "H on metal", "hydrogen": [{"nearest_O_Å": 2.692, "its_metals": "Ga at 1.70 Å (3 O), Ga at 1.70 Å (3 O)", "Bader_charge_e": -0.46}], "from_the_chosen_site_Å": 0.82, "film's_change": {"furthest_move": "O by 0.88 Å", "move_over_0.5_Å": "1 O", "bonds_made": "1 In–O"}, "atoms_within_3.5_Å_xyz": "H 0.00 0.00 0.00; Ga 1.33 -0.59 -0.89; Ga -1.63 -0.50 -0.03; O -1.49 -2.16 0.60; O 2.65 0.56 -0.30; O 0.80 -2.29 -1.31; O -2.15 0.03 -1.74; O 1.26 0.32 -2.50; O -2.71 0.72 0.75; O 0.68 2.63 -1.08; In -0.42 1.62 -2.51; O 0.94 0.21 2.97; O 1.54 -2.62 1.10; Ga -0.05 -3.34 0.27; Zn 0.97 -1.77 2.71", "H's_wavenumbers_cm⁻¹": [1658, 1036, 687], "formation_energy_eV": {"r²SCAN": 3.78, "HSE06": 3.95, "DD-PBE0": 4.49, "HISS": 4.67, "HSE06, relaxed": 3.98}, "of_which_the_images'_correction_in_r²SCAN_eV": 0.12, "to_add_for_a_free_energy_eV": {"for its O, against 0.2 bar of O₂": {"100 °C": -0.4}, "for its H, against 0.05 bar of H₂": {"100 °C": 0.33, "250 °C": 0.45}, "note": "Those two gases can't be in equilibrium together. In H₂, water sets a far lower potential for O, which wasn't calculated."}}, {"charge": "0", "starting_structures": "11, of which 11 gave electrons to the conduction band", "no_form": "r²SCAN found none here, and the hybrids weren't tried."}, {"charge": "−1", "starting_structures": "66, of which 23 gave electrons to the conduction band, 3 trapped their charge elsewhere in the film and 5 went to another place or bonding", "hydrogen_is": "H on metal", "hydrogen": [{"nearest_O_Å": 2.564, "its_metals": "Ga at 1.56 Å (3 O)", "Bader_charge_e": -0.4}], "trapped_electrons": {"of_the_highest_filled_level": "Ga with 3 O has 19% (and gains 0.67 e), In with 5 O has 18% (and gains 0.54 e)", "closest_of_those_metals": "Ga–In at 2.77 Å, against 3.49 in the perfect film"}, "from_the_chosen_site_Å": 1.72, "film's_change": {"furthest_move": "Ga by 0.47 Å", "bonds_made": "1 Ga–O"}, "atoms_within_3.5_Å_xyz": "H 0.00 0.00 0.00; Ga 0.95 -0.20 -1.22; Ga -2.14 -0.11 -1.06; Zn 0.34 -1.39 2.05; O 0.30 0.53 2.49; O -1.96 -1.70 -0.11; O 2.31 1.04 -0.75; O 0.42 -1.94 -1.82; O 1.00 -2.49 0.63; Ga -0.58 -2.95 -0.38; O 0.98 0.72 -2.88; O -3.14 1.02 0.07; In -1.00 1.72 -2.79", "H's_wavenumbers_cm⁻¹": [1912, 780, 599], "trapped_electrons'_Kohn–Sham_level_eV": {"r²SCAN": -0.41, "HSE06": -1.06, "DD-PBE0": -2.06, "HISS": -1.63, "HSE06, relaxed": -1.08}, "formation_energy_eV": {"r²SCAN": 4.85, "HSE06": 4.52, "DD-PBE0": 4.16, "HISS": 4.66, "HSE06, relaxed": 4.49}, "of_which_the_images'_correction_in_r²SCAN_eV": 0.12, "to_add_for_a_free_energy_eV": {"for its O, against 0.2 bar of O₂": {"100 °C": -0.4}, "for its H, against 0.05 bar of H₂": {"100 °C": 0.32}, "note": "Those two gases can't be in equilibrium together. In H₂, water sets a far lower potential for O, which wasn't calculated."}}], "level_(+1/−1)_from_the_conduction_edge_eV": {"r²SCAN": 0.54, "HSE06": 0.29, "DD-PBE0": -0.17, "HISS": -0.01, "HSE06, relaxed": 0.25}, "stable_charge_at_the_conduction_edge,_before_any_hop": {"r²SCAN": "+1", "HSE06": "+1", "DD-PBE0": "−1", "HISS": "−1", "HSE06, relaxed": "+1"}, "those_methods_agree_on_it": false, "formation_energy_of_this_site's_vacancy_with_no_H,_before_any_settling_elsewhere,_by_charge_eV": {"+2": {"r²SCAN": 4.47, "HSE06": 4.84, "DD-PBE0": 5.89, "HISS": 6.09, "HSE06, relaxed": 4.89}, "0": {"r²SCAN": 3.75, "HSE06": 3.61, "DD-PBE0": 3.71, "HISS": 4.05, "HSE06, relaxed": 3.6}}, "energy_of_filling_it_from_H₂,_for_each_H,_with_electrons_at_the_conduction_edge_eV": {"from charge 0 to +1": {"r²SCAN": 0.04, "HSE06": 0.34, "DD-PBE0": 0.78, "HISS": 0.62, "HSE06, relaxed": 0.38}, "from charge +2 to +1": {"r²SCAN": -0.69, "HSE06": -0.88, "DD-PBE0": -1.4, "HISS": -1.42, "HSE06, relaxed": -0.91}}, "note_on_the_runs": "A run of rough relaxations has up to four, with the time of all and the steps of the longest.", "run_times": ["rough r²SCAN relaxations of a search, in our DFT code, 12 runs (174 atoms): 51 to 312 s each on 8 vCPUs (AMD EPYC, Intel Xeon).", "relaxations with a learned potential, and not DFT, 2 runs (174 atoms): 6 to 8 s each on one shared H100.", "rough r²SCAN relaxations of a search, in our DFT code, 28 runs (174 atoms): 95 to 2,832 s each on 4 vCPUs (AMD EPYC, Intel Xeon).", "r²SCAN relaxation and single point, in our DFT code, 3 runs (174 atoms): 178 to 519 s each on 8 vCPUs (AMD EPYC, Intel Xeon).", "single points in HSE06, DD-PBE0, HISS, with the search for lower states, in our DFT code, 3 runs (174 atoms): 41 to 56 s each on one H100.", "HSE06 relaxation and single point, in our DFT code, 3 runs (174 atoms): 23 to 26 s each on one H100.", "r²SCAN force constants by finite differences, in our DFT code, 3 runs (174 atoms): 168 to 273 s each on 8 vCPUs (AMD EPYC, Intel Xeon).", "the molecule O₂ in each method, in our DFT code (2 atoms): 68 s on one H200.", "the molecule H₂ in each method, in our DFT code (2 atoms): 68 s on one H200.", "single points in r²SCAN, HSE06, DD-PBE0, HISS, with the search for lower states, in our DFT code (174 atoms): 160 s on one H100.", "single points in HSE06, with the search for lower states, in our DFT code (174 atoms): 41 s on one H100."]}